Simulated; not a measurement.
{"title": "HF breaking the Si–N back bond (to *NH) of (*N)₂(*NH)SiCl, with H₂O as the proton's relay, on β-Si₃N₄(0001) with 6.0 Cl and 6.0 NH per nm²", "sort": "cleavage of a back bond", "process": "chemical etching, by neutral molecules or atoms in a vacuum, with no ions, light or solvent", "equation": "(*N)₂(*NH)SiCl + HF(g) + H₂O(g) → (*N)₂SiClF + *NH₂ + H₂O(g)", "notation": "A star marks an atom that is bound to the rest of the solid, a dot a dangling bond, and (g) one molecule or atom in the gas.", "surface": "β-Si₃N₄(0001) with 6.0 Cl and 6.0 NH per nm².", "molecules": ["HF, hydrogen fluoride", "H₂O, water"], "series": [{"series": "A molecule breaks one of a surface atom's bonds (the proton's relay: H₂O; the surface: β-Si₃N₄(0001) with 6.0 Cl and 6.0 NH per nm²; the site: 1; the bond: to *NH (a back bond); the atom's end groups: Cl; the atom's bonds to the solid: 3)", "what_changes": "the etchant", "here": "HF"}, {"series": "A molecule breaks one of a surface atom's bonds (the etchant: HF; the surface: β-Si₃N₄(0001) with 6.0 Cl and 6.0 NH per nm²; the site: 1; the bond: to *NH (a back bond); the atom's end groups: Cl; the atom's bonds to the solid: 3)", "what_changes": "the proton's relay", "here": "H₂O"}, {"series": "A molecule breaks one of a surface atom's bonds (the etchant: HF; the proton's relay: H₂O; the surface: β-Si₃N₄(0001) with 6.0 Cl and 6.0 NH per nm²; the site: 1; the atom's end groups: Cl; the atom's bonds to the solid: 3; the kind of bond: one to the solid)", "what_changes": "the bond", "here": "to *NH (a back bond)"}, {"series": "A molecule breaks one of a surface atom's bonds (the etchant: HF; the proton's relay: H₂O; the atom's end groups: Cl; the atom's bonds to the solid: 3; the kind of bond: one to the solid)", "what_changes": "the surface and its site, and where an atom has unlike bonds the one that breaks", "here": "β-Si₃N₄(0001) with 6.0 Cl and 6.0 NH per nm²; site 1; (*N)₂(*NH)SiCl; bond to *NH (a back bond)"}], "method": {"slab": "The slab was cut from the bulk crystal, with five atomic planes. Its lowest layers are held at the bulk's places, and their cut bonds are capped with H. Its top was annealed with the learned potential PET-MAD-S 1.6, and r²SCAN+rVV10 then chose among several forms. For this record DFT relaxed all but the 60 held atoms of the slab's 141 (Si₄₅N₆₀H₂₇Cl₉), in a periodic cell of 13.16 by 13.16 Å at 120° (1.50 nm²) that is 25 Å high. The cell's sides and the held atoms' places were set beforehand, with our DFT code, another plane-wave PAW code.", "dft": "Plane-wave PAW DFT in VASP 6.6.1, with a cutoff of 500 eV, the Γ point alone, Gaussian smearing of 0.01 eV and a dipole correction. Each gas is one molecule in a box, at the same cutoff. The PAW datasets are VASP's Cl_h, F_GW_new, H_GW, N_GW_new, O_GW_new and Si, whose projectors are applied in real space on slabs. Structures were converged on r²SCAN+rVV10's own forces, to 0.03 eV/Å unless a doubt says otherwise, by our optimiser, in which a learned potential only chooses the next point. Each energy is then a single point from a fresh start, with its total moment held at a whole number. Where a closed shell on a slab had orbitals that polarise easily, or a narrow gap, a start with opposed moments was tried too, and a triplet if that won, if the gap was narrow or, in r²SCAN+rVV10, if one atom had filled and empty levels close together. A molecule with a small gap was tried at other total moments. Other methods began from r²SCAN+rVV10's moments, and on a slab kept an open shell's total. The lowest state is given, and that search can miss a lower one. The values in HSE06-D3(BJ), rev-vdW-DF2 and RPBE are such single points on r²SCAN+rVV10's structures, and not those methods' own minima or saddles. RPBE has no dispersion term, so can put a state that dispersion binds, as it does a large adsorbed molecule, far too high. Short launches in RPBE start each run, seed its spins, and print the charges of r²SCAN+rVV10's orbitals, which they then hold still. Their energies and forces, of which VASP can warn, aren't used. HSE06's exact exchange is on VASP's coarser grid (PRECFOCK = Fast), which by an estimate puts about 1% of such cases off by 0.02 to 0.05 eV, or over 10% of a small value.", "search": "Paths were searched with the potential PET-MAD (PET-MAD-S 1.6, learned from r²SCAN without spin), with D3(BJ) added. From 1 choice of reacting atoms it relaxed 155 poses with the bonds half made, tried to climb from 7 of them to saddles, and drove the bonds from 16 other starts, and found 3 paths, repeats included. 3 of the lowest paths were then tried in DFT. Each saddle has a negative curvature in DFT, and was followed down on both sides. A lower path, or another reaction altogether, may exist. Any barrier between the gas and the path's start wasn't searched for in DFT. Beside those counts, a second search from 24 new starts, with another learned potential, offered DFT two further paths. The lowest product was also sought by a second search, from new starts. Adsorbed forms were then sought again, by 234 relaxations on PET-MAD, this time also keeping those in which a proton passes to a base. DFT relaxed none of the new forms. ", "zero_point_terms": "They are harmonic, from the vibrations of 16 atoms at and around the reacting bonds, with all the others held. DFT's are from central differences of 0.03 Å, which soften the turning of an X–H, so that a free H₂'s or HF's reads up to about 200i cm⁻¹. "}, "known_errors": ["Where 17 saddles from the same search were set against experiments, mostly for small molecules on silicon and metals, r²SCAN+rVV10's energy from the gas was off by 0.38 eV on average (70% of their mean size), and too low in 16. Against seven measured activation energies of eliminations from silanes, halodisilanes and germanes in the gas, r²SCAN+rVV10 with zero-point terms was off by 0.18 eV on average (8%), and missed our mark on the changes between like reactions (0.28 eV off, or about 100% of their mean size). On those molecules ωB97M-V (7%) and CCSD(T) (5%) met our marks. The highest step of one atom's removal didn't predict the measured activation energies of eight whole etches of Si and SiO₂, and missed our mark. Three of those, all by halogens or their atoms, had a stage for which no path to a stable product was found, and the other five were off by 0.8 eV on average (about 80%). These checks, and any counts of repeated searches, are from calculations in our DFT code, another code. The quickest 26 of 28 steps that were searched afresh in both codes had the same sort of outcome, though in one a search found only a part of the path. Their r²SCAN+rVV10 barriers and other energies differed by a mean 0.018 eV (under 2%), and by at most 0.05 eV but for two reaction energies (0.13 and 0.28 eV), whose searches probably found different products. The other 2 weren't compared.", "In a random 44 steps with a whole barrier, a harder search from another seed moved that by a mean 0.04 eV (3%), and lowered no highest saddle by over 0.05 eV, but in two it found only a barrier 0.3 or 0.5 eV (5 or 48%) higher. Of eight with a partial or stray path, it lowered one by 1.05 eV (75% of those barriers' mean). Of 11 with no barrier, it gave a saddle in one. ", "Energies are electronic ones, extrapolated to no smearing, with no zero-point, thermal or entropy terms and no spin–orbit coupling. They hold for this slab and coverage, and the slab's size wasn't varied for this case.", "A lower adsorbed form may still lie nearby. "], "reacting_bonds": {"mechanism_searched": "The reacting Si atom gains F, and the N atom from which it parts gains H. The proton goes by way of H₂O, which takes it and gives up one of its own.", "site_and_mechanism": "by a relay", "bonds_to_form": ["Si85–F142", "O144–H143", "N99–H145"], "bonds_to_break": ["F142–H143", "O144–H145", "Si85–N99"]}, "outcome": "Three saddles were found on the path. The step's largest rise is from the path's start to the products apart. On the way other bonds change, and later change back (in intermediate 1, N103–H146 formed, and O144–H146 parted). Its path passes a lower adduct in which the bond stays as a dative one (intermediate 3, 0.85 eV below the product in r²SCAN+rVV10 with the relay still bound, and perhaps far less without it), and like steps that are written as additions stop at that adduct. A proton is held on the way by the surface's own N, so the surface helps this path as a base or a relay would. At the path's end the reacting Si also has a dative bond to a neighbouring N. ", "values": [{"quantity": "barrier", "definition": "The energy of saddle 2 less that of the path's start. It's the path's largest rise from a minimum to a later saddle.", "eV": {"r²SCAN+rVV10": 1.91, "HSE06-D3(BJ)": 2.12, "rev-vdW-DF2": 1.93, "RPBE": 2.94}, "agreement": "The slab's 3 methods with dispersion span 0.21 eV, or 11% of r²SCAN+rVV10's value.", "zero_point_term_to_add_eV": {"r²SCAN+rVV10": 0.04}}, {"quantity": "saddle's energy from the gas", "definition": "The energy of saddle 2 less that of the reactants apart. It's negative where the saddle lies below the gas's level.", "eV": {"r²SCAN+rVV10": 1.16, "HSE06-D3(BJ)": 1.45, "rev-vdW-DF2": 1.27, "RPBE": 2.7}, "agreement": "The slab's 3 methods with dispersion agree on the sign, and span 0.29 eV, or 25% of r²SCAN+rVV10's value. RPBE, without dispersion, has the same sign as r²SCAN+rVV10.", "zero_point_term_to_add_eV": {"r²SCAN+rVV10": 0.19}}, {"quantity": "reverse barrier", "definition": "The energy of saddle 2 less that of intermediate 3. It's the largest such rise on the way back from the path's end.", "eV": {"r²SCAN+rVV10": 0.96, "HSE06-D3(BJ)": 1.03, "rev-vdW-DF2": 0.99, "RPBE": 1.57}, "agreement": "The slab's 3 methods with dispersion span 0.07 eV, or 7% of r²SCAN+rVV10's value.", "zero_point_term_to_add_eV": {"r²SCAN+rVV10": -0.03}}, {"quantity": "largest rise", "definition": "Each method's own largest rise from one state to a later one, between the reactants and the products, among the states that it calculated. In r²SCAN+rVV10 it's from the path's start to the products apart.", "eV": {"r²SCAN+rVV10": 2.05, "HSE06-D3(BJ)": 2.12, "rev-vdW-DF2": 1.93, "RPBE": 2.94}, "agreement": "The slab's 3 methods with dispersion span 0.19 eV, or 9% of r²SCAN+rVV10's value.", "zero_point_term_to_add_eV": {"r²SCAN+rVV10": 0.0}}, {"quantity": "adsorption energy", "definition": "The energy of the path's start less that of the reactants apart. It's negative where the gas binds, before it reacts. Only places near the reacting sites were searched.", "eV": {"r²SCAN+rVV10": -0.75, "HSE06-D3(BJ)": -0.67, "rev-vdW-DF2": -0.67, "RPBE": -0.25}, "agreement": "The slab's 3 methods with dispersion agree on the sign, and span 0.08 eV, or 11% of r²SCAN+rVV10's value. RPBE, without dispersion, has the same sign as r²SCAN+rVV10.", "zero_point_term_to_add_eV": {"r²SCAN+rVV10": 0.15}}, {"quantity": "reaction energy", "definition": "The energy of the products apart less that of the reactants apart. It's negative where the step releases energy. The surface after was relaxed from this path's end, and may not be in its lowest form.", "eV": {"r²SCAN+rVV10": 1.3, "HSE06-D3(BJ)": 1.44, "rev-vdW-DF2": 1.24, "RPBE": 1.77}, "agreement": "The slab's 3 methods with dispersion agree on the sign, and span 0.20 eV, or 15% of r²SCAN+rVV10's value. RPBE, without dispersion, has the same sign as r²SCAN+rVV10.", "zero_point_term_to_add_eV": {"r²SCAN+rVV10": 0.15}}, {"quantity": "reaction energy before anything leaves", "definition": "The energy of the path's end less that of the reactants apart.", "eV": {"r²SCAN+rVV10": 1.05, "HSE06-D3(BJ)": 1.22, "rev-vdW-DF2": 1.04, "RPBE": 1.77}, "agreement": "The slab's 3 methods with dispersion agree on the sign, and span 0.18 eV, or 17% of r²SCAN+rVV10's value. RPBE, without dispersion, has the same sign as r²SCAN+rVV10.", "zero_point_term_to_add_eV": {"r²SCAN+rVV10": 0.2}}, {"quantity": "desorption energy of what leaves", "definition": "The energy of the products apart less that of the path's end. It includes the surface's relaxation afterwards, and no barrier to it was searched for.", "eV": {"r²SCAN+rVV10": 0.24, "HSE06-D3(BJ)": 0.22, "rev-vdW-DF2": 0.21, "RPBE": 0.0}, "agreement": "The slab's 3 methods with dispersion agree on the sign, and span 0.03 eV, or 12% of r²SCAN+rVV10's value.", "zero_point_term_to_add_eV": {"r²SCAN+rVV10": -0.05}}], "rate_constants": {"about": "log₁₀ of rates in s⁻¹ over one saddle at one site, by harmonic transition-state theory. Each takes its method's energies, and r²SCAN+rVV10's quantum vibrations of the atoms that the zero-point terms cover, with those under 50 cm⁻¹ raised to that. The spread is that of the methods with dispersion. It isn't the whole error, since tunnelling, other paths, anharmonic motion and the other atoms' entropy are left out. None is given where a barrier is too low for the theory, or from a molecule that the method binds by under 3kT. They haven't been checked against measurements, and aren't rates of growth or etching.", "tables": [{"of": "From the path's start over saddle 2. The molecule can desorb instead, so this doesn't rank gases by how readily they react. The products lie above this saddle, so the whole step can be far slower.", "rates": [{"celsius": 25, "log10_per_second": {"r²SCAN+rVV10": -23.0, "HSE06-D3(BJ)": -26.5, "rev-vdW-DF2": -23.3, "RPBE": -40.4}, "spread_in_decades": 3.5}, {"celsius": 250, "log10_per_second": {"r²SCAN+rVV10": -9.5, "HSE06-D3(BJ)": -11.6, "rev-vdW-DF2": -9.7, "RPBE": null}, "spread_in_decades": 2.1}, {"celsius": 600, "log10_per_second": {"r²SCAN+rVV10": -2.5, "HSE06-D3(BJ)": -3.7, "rev-vdW-DF2": -2.6, "RPBE": null}, "spread_in_decades": 1.2}]}, {"of": "Backwards from intermediate 3 over saddle 2. The molecule can desorb instead, so this doesn't rank gases by how readily they react.", "rates": [{"celsius": 25, "log10_per_second": {"r²SCAN+rVV10": -4.8, "HSE06-D3(BJ)": -6.1, "rev-vdW-DF2": -5.3, "RPBE": -15.1}, "spread_in_decades": 1.3}, {"celsius": 250, "log10_per_second": {"r²SCAN+rVV10": 1.5, "HSE06-D3(BJ)": 0.8, "rev-vdW-DF2": 1.2, "RPBE": -4.4}, "spread_in_decades": 0.7}, {"celsius": 600, "log10_per_second": {"r²SCAN+rVV10": 4.7, "HSE06-D3(BJ)": 4.3, "rev-vdW-DF2": 4.6, "RPBE": 1.2}, "spread_in_decades": 0.4}]}]}, "notes": ["Where two minima follow each other on the path, the saddle between them wasn't located. They can differ in conformation or in bonding.", "A separate search over sites and conformers found no product of this equation alone that lies more than 0.05 eV below this path's."], "states": {"about": "All of these are r²SCAN+rVV10's, unless a key names another method. An atom's number is its place in the cell, and a bonded neighbour is any atom within about 1.3 times the sum of the covalent radii, which at a saddle can be a mere contact. Energies count from the surface before the step, with any arriving gas far away. An imaginary wavenumber is from DFT's curvature along a direction that the optimiser's model gave, so its size is roughly a lower limit. Stiff vibrations are the harmonic ones above 1300 cm⁻¹, of the atoms around the reacting bonds alone. A slab's gap and edges are those of the whole thin slab at its k-points, surface states and underside included, so they aren't the material's own. Where a molecule has no bound empty level, its LUMO is a state of its box. The dipole is the whole cell's, and is positive where its positive end is on top. Bader's charges are from VASP's smooth valence density, in basins that critic2 found, and in tests lay up to 0.23 e from those of our DFT code (about 6% of Si's, and 10% of H's). ", "in_order": [{"state": "the surface before the step", "is": "a minimum", "lengths_Å": {"Si85–N99": 1.69}, "stiff_vibrations_per_cm": [3521, 3522, 3524], "bonded_neighbours_Å": {"Si85": "N99 1.69, N94 1.71, N79 1.73, Cl133 2.07", "N99": "H132 1.01, Si85 1.69, Si72 1.70"}, "bader_charges_e": {"Si85": 3.06, "N99": -2.02}, "gap_eV": {"r²SCAN+rVV10": 4.57, "HSE06-D3(BJ)": 4.97}, "band_edges_from_the_vacuum_eV": {"r²SCAN+rVV10": {"highest_filled": -6.42, "lowest_empty": -1.85}, "HSE06-D3(BJ)": {"highest_filled": -7.06, "lowest_empty": -2.09}}, "dipole_e_Å": -1.08, "angles_deg": {"Si85–N99–Si72": 129}}, {"state": "the first arriving gas", "is": "a molecule of HF", "lengths_Å": {"F142–H143": 0.92}, "stiff_vibrations_per_cm": [4055], "bonded_neighbours_Å": {"F142": "H143 0.92", "H143": "F142 0.92"}, "bader_charges_e": {"F142": -0.77, "H143": 0.77}, "homo_lumo_gap_eV": {"r²SCAN+rVV10": 9.72, "HSE06-D3(BJ)": 10.73}}, {"state": "the second arriving gas", "is": "a molecule of H₂O", "lengths_Å": {"O144–H145": 0.96}, "stiff_vibrations_per_cm": [1629, 3778, 3882], "bonded_neighbours_Å": {"O144": "H145 0.96, H146 0.96", "H145": "O144 0.96"}, "bader_charges_e": {"O144": -1.25, "H145": 0.62}, "homo_lumo_gap_eV": {"r²SCAN+rVV10": 7.19, "HSE06-D3(BJ)": 7.95}}, {"state": "the path's start", "is": "a minimum", "energy_eV": -0.75, "lengths_Å": {"Si85–F142": 4.2, "O144–H143": 1.62, "N99–H145": 5.3, "F142–H143": 0.95, "O144–H145": 0.96, "Si85–N99": 1.69}, "stiff_vibrations_per_cm": [1624, 3345, 3492, 3521, 3523, 3718, 3829], "bonded_neighbours_Å": {"Si85": "N99 1.69, N94 1.71, N79 1.73, Cl133 2.07", "N99": "H132 1.02, Si85 1.69, Si72 1.71", "F142": "H143 0.95", "H143": "F142 0.95", "O144": "H145 0.96, H146 0.97", "H145": "O144 0.96"}, "bader_charges_e": {"Si85": 3.06, "N99": -2.03, "F142": -0.83, "H143": 0.78, "O144": -1.26, "H145": 0.64, "sum over the atoms from the gas": -0.02}, "gap_eV": {"r²SCAN+rVV10": 4.6, "HSE06-D3(BJ)": 5.0}, "dipole_e_Å": -1.14}, {"state": "saddle 1", "is": "a saddle", "energy_eV": 0.99, "lengths_Å": {"Si85–F142": 1.75, "O144–H143": 1.0, "N99–H145": 3.12, "F142–H143": 1.53, "O144–H145": 0.97, "Si85–N99": 1.73}, "angles_deg": {"H143–F142–Si85": 95, "N99–Si85–F142": 84, "F142–H143–O144": 161, "H145–O144–H143": 107, "O144–H145–N99": 87, "Si85–N99–H145": 84}, "imaginary_wavenumber_per_cm": 794, "stiff_vibrations_per_cm": [1432, 1632, 1669, 3047, 3335, 3471, 3504, 3637], "bonded_neighbours_Å": {"Si85": "N94 1.72, N99 1.73, N79 1.87, F142 1.75, Cl133 2.30", "N99": "H132 1.01, Si72 1.68, Si85 1.73", "F142": "Si85 1.75", "H143": "O144 1.00", "O144": "H145 0.97, H143 1.00, H146 1.20", "H145": "O144 0.97"}, "bader_charges_e": {"Si85": 3.07, "N99": -1.99, "F142": -0.85, "H143": 0.71, "O144": -1.31, "H145": 0.67}, "gap_eV": {"r²SCAN+rVV10": 4.58, "HSE06-D3(BJ)": 4.96}, "dipole_e_Å": -1.1, "other_bonds_since_the_reactants": "N103–H146 formed, and O144–H146 parted"}, {"state": "intermediate 1", "is": "a minimum", "energy_eV": 0.8, "lengths_Å": {"Si85–F142": 1.71, "O144–H143": 0.97, "N99–H145": 3.42, "F142–H143": 1.73, "O144–H145": 0.96, "Si85–N99": 1.73}, "other_bonds_since_the_reactants": "N103–H146 formed, and O144–H146 parted"}, {"state": "saddle 2", "is": "a saddle", "energy_eV": 1.16, "lengths_Å": {"Si85–F142": 1.71, "O144–H143": 0.98, "N99–H145": 1.55, "F142–H143": 1.95, "O144–H145": 1.07, "Si85–N99": 1.79}, "angles_deg": {"H143–F142–Si85": 92, "N99–Si85–F142": 83, "F142–H143–O144": 119, "H145–O144–H143": 103, "O144–H145–N99": 160, "Si85–N99–H145": 83}, "bonded_neighbours_Å": {"Si85": "N94 1.70, N99 1.79, N79 1.88, F142 1.71, Cl133 2.29", "N99": "H132 1.02, Si72 1.72, Si85 1.79", "F142": "Si85 1.71", "H143": "O144 0.98", "O144": "H143 0.98, H145 1.07, H146 1.08", "H145": "O144 1.07"}, "bader_charges_e": {"Si85": 3.07, "N99": -1.93, "F142": -0.86, "H143": 0.7, "O144": -1.3, "H145": 0.63}, "gap_eV": {"r²SCAN+rVV10": 4.58, "HSE06-D3(BJ)": 4.97}, "dipole_e_Å": -1.11}, {"state": "intermediate 2", "is": "a minimum", "energy_eV": 0.84, "lengths_Å": {"Si85–F142": 1.68, "O144–H143": 0.97, "N99–H145": 1.05, "F142–H143": 2.09, "O144–H145": 1.67, "Si85–N99": 1.9}}, {"state": "intermediate 3", "is": "a minimum", "energy_eV": 0.2, "lengths_Å": {"Si85–F142": 1.7, "O144–H143": 0.97, "N99–H145": 1.03, "F142–H143": 2.22, "O144–H145": 3.54, "Si85–N99": 1.88}, "stiff_vibrations_per_cm": [1591, 1634, 3188, 3392, 3482, 3492, 3747, 3850], "bonded_neighbours_Å": {"Si85": "F142 1.70, N79 1.77, N94 1.81, N99 1.88, Cl133 2.18", "N99": "H132 1.02, H145 1.03, Si72 1.80, Si85 1.88", "F142": "Si85 1.70", "H143": "O144 0.97", "O144": "H146 0.96, H143 0.97", "H145": "N99 1.03"}, "bader_charges_e": {"Si85": 3.09, "N99": -1.78, "F142": -0.87, "H143": 0.65, "O144": -1.28, "H145": 0.51}, "gap_eV": {"r²SCAN+rVV10": 4.55, "HSE06-D3(BJ)": 4.95}, "dipole_e_Å": -1.32}, {"state": "saddle 3", "is": "a saddle", "energy_eV": 1.09, "lengths_Å": {"Si85–F142": 1.63, "O144–H143": 0.96, "N99–H145": 1.0, "F142–H143": 2.18, "O144–H145": 3.62, "Si85–N99": 2.9}, "angles_deg": {"H143–F142–Si85": 130, "N99–Si85–F142": 57, "F142–H143–O144": 161, "H145–O144–H143": 39, "O144–H145–N99": 163, "Si85–N99–H145": 61}, "stiff_vibrations_per_cm": [1584, 1631, 3428, 3471, 3519, 3606, 3767, 3861], "bonded_neighbours_Å": {"Si85": "F142 1.63, N94 1.72, N79 1.75, Cl133 2.16", "N99": "H145 1.00, H132 1.01, Si72 1.72", "F142": "Si85 1.63", "H143": "O144 0.96", "O144": "H146 0.96, H143 0.96", "H145": "N99 1.00"}, "bader_charges_e": {"Si85": 3.04, "N99": -1.7, "F142": -0.86, "H143": 0.65, "O144": -1.28, "H145": 0.53}, "gap_eV": {"r²SCAN+rVV10": 4.59, "HSE06-D3(BJ)": 5.0}, "dipole_e_Å": -1.29}, {"state": "the path's end", "is": "a minimum", "energy_eV": 1.05, "lengths_Å": {"Si85–F142": 1.65, "O144–H143": 0.96, "N99–H145": 1.01, "F142–H143": 2.15, "O144–H145": 3.61, "Si85–N99": 3.07}, "stiff_vibrations_per_cm": [1576, 1633, 3322, 3451, 3506, 3574, 3765, 3857], "bonded_neighbours_Å": {"Si85": "F142 1.65, N94 1.72, N79 1.78, N100 2.07, Cl133 2.22", "N99": "H145 1.01, H132 1.01, Si72 1.72", "F142": "Si85 1.65", "H143": "O144 0.96", "O144": "H146 0.96, H143 0.96", "H145": "N99 1.01"}, "bader_charges_e": {"Si85": 3.06, "N99": -1.7, "F142": -0.86, "H143": 0.65, "O144": -1.3, "H145": 0.54}, "gap_eV": {"r²SCAN+rVV10": 4.59, "HSE06-D3(BJ)": 5.0}, "dipole_e_Å": -1.32, "other_bonds_since_the_reactants": "Si85–N100 formed"}, {"state": "the surface after the step", "is": "a minimum", "lengths_Å": {"Si85–F142": 1.64, "N99–H145": 1.01, "Si85–N99": 3.06}, "stiff_vibrations_per_cm": [1577, 3333, 3442, 3497, 3560], "bonded_neighbours_Å": {"Si85": "F142 1.64, N94 1.73, N79 1.78, N100 2.11, Cl133 2.20", "N99": "H145 1.01, H132 1.01, Si72 1.72", "F142": "Si85 1.64", "H145": "N99 1.01"}, "bader_charges_e": {"Si85": 3.06, "N99": -1.7, "F142": -0.86, "H145": 0.54}, "gap_eV": {"r²SCAN+rVV10": 4.58, "HSE06-D3(BJ)": 4.97}, "band_edges_from_the_vacuum_eV": {"r²SCAN+rVV10": {"highest_filled": -6.56, "lowest_empty": -1.98}, "HSE06-D3(BJ)": {"highest_filled": -7.2, "lowest_empty": -2.23}}, "dipole_e_Å": -1.19, "other_bonds_since_the_reactants": "Si85–N100 formed"}, {"state": "the leaving gas", "is": "a molecule of H₂O", "lengths_Å": {"O144–H143": 0.96}, "stiff_vibrations_per_cm": [1633, 3782, 3886], "bonded_neighbours_Å": {"H143": "O144 0.96", "O144": "H146 0.96, H143 0.96"}, "bader_charges_e": {"H143": 0.62, "O144": -1.23}, "homo_lumo_gap_eV": {"r²SCAN+rVV10": 7.19, "HSE06-D3(BJ)": 7.95}}]}, "structures": {"about": "Positions in Å of the reacting groups and the atoms that hold them, with the vacuum along +z. The minima and saddles are r²SCAN+rVV10's. The slab is periodic in its plane, so two bonded atoms may be printed a cell apart.", "the path's start": "Si72 -1.16 2.41 11.57; N79 1.98 1.38 11.55; Si85 1.54 2.23 12.99; N94 2.19 3.80 13.06; N99 -0.14 2.38 12.93; N100 4.58 2.48 12.92; N103 2.14 -1.07 12.92; H132 -0.58 2.66 13.80; Cl133 2.09 1.34 14.78; F142 -0.38 2.69 16.70; H143 -0.16 1.77 16.88; O144 0.15 0.20 17.11; H145 -0.60 -0.26 17.50; H146 0.27 -0.21 16.25", "saddle 1": "Si72 -1.13 2.40 11.54; N79 1.95 1.41 11.66; Si85 1.55 2.25 13.28; N94 2.24 3.81 13.10; N99 -0.14 2.38 12.89; N100 4.81 2.65 12.86; N103 1.97 -1.07 13.05; H132 -0.64 2.72 13.70; Cl133 3.11 1.09 14.51; F142 0.99 2.40 14.93; H143 0.71 0.90 15.11; O144 0.54 -0.06 14.89; H145 -0.42 -0.14 14.72; H146 1.17 -0.43 13.94", "saddle 2": "Si72 -1.15 2.39 11.54; N79 1.95 1.40 11.68; Si85 1.59 2.28 13.31; N94 2.24 3.84 13.08; N99 -0.16 2.30 12.93; N100 4.77 2.63 12.87; N103 2.04 -1.12 12.97; H132 -0.62 2.80 13.69; Cl133 3.07 1.04 14.55; F142 1.03 2.47 14.91; H143 0.59 0.58 15.05; O144 0.20 0.12 14.28; H145 -0.14 0.93 13.67; H146 0.99 -0.36 13.73", "saddle 3": "Si72 -1.24 2.49 11.55; N79 2.06 1.35 11.59; Si85 2.16 1.96 13.23; N94 2.20 3.67 13.18; N99 -0.57 2.93 13.07; N100 4.53 2.49 12.85; N103 2.21 -1.12 12.91; H132 -1.28 3.50 13.52; Cl133 3.23 1.17 14.94; F142 0.90 1.15 13.88; H143 0.56 0.49 15.93; O144 0.33 0.51 16.86; H145 -0.34 2.22 13.75; H146 1.16 0.73 17.30", "the path's end": "Si72 -1.23 2.49 11.55; N79 2.10 1.35 11.58; Si85 2.37 1.96 13.23; N94 2.21 3.68 13.19; N99 -0.53 2.95 13.06; N100 4.36 2.42 12.86; N103 2.20 -1.12 12.91; H132 -1.28 3.40 13.58; Cl133 3.31 1.12 15.05; F142 1.05 1.22 13.88; H143 0.64 0.55 15.88; O144 0.36 0.52 16.80; H145 -0.15 2.25 13.68; H146 1.16 0.72 17.29"}, "notes_on_the_results": {"doubts": ["The crystal's own narrow channels run straight through the slab, to its held back. Its lowest empty level lies at its back."]}, "run_times": ["search for the lowest product with the learned potential PET-MAD and D3(BJ), 2 runs (143 to 146 atoms): 517 to 551 s each on 16 vCPUs (AMD EPYC).", "search for the step's paths with the learned potential PET-MAD and D3(BJ) (146 atoms): 9,939 s on 16 vCPUs (AMD EPYC).", "starts for a second search with the learned potential PET-MAD and D3(BJ) (146 atoms): 557 s on 8 vCPUs (AMD EPYC).", "searches for saddles and their ends with a learned potential, and not DFT (146 atoms): 95 s on one shared H100.", "single points on a second search's paths with the learned potential PET-MAD and D3(BJ) (146 atoms): 266 s on 4 vCPUs (AMD EPYC).", "first guesses at the step's saddles with the learned potential PET-MAD and D3(BJ) (143 atoms): 407 s on 16 vCPUs (Intel Xeon).", "relaxations with a learned potential, and not DFT (143 atoms): 44 s on one shared H100.", "checks of the proposed structures with the learned potential PET-MAD and D3(BJ) (143 atoms): 19 s on 8 vCPUs (Intel Xeon).", "search for adsorbed complexes with the learned potential PET-MAD and D3(BJ), 4 runs (146 atoms): 701 to 871 s each on 16 vCPUs (AMD EPYC, Intel Xeon).", "single points of a molecule or a capped cluster in HSE06-D3(BJ), ωB97M-V, r²SCAN+rVV10, in a triple-zeta basis, in PySCF, 2 runs (2 to 3 atoms): 10 to 12 s each on 8 vCPUs (AMD EPYC)."]}